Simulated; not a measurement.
{"formula": "Na2CeSnBr8", "space_group": "P2/m", "property": "orbital make-up of the electronic states", "method": {"name": "r²SCAN+rVV10, with Löwdin's projections of the states", "program": "our DFT code", "known_error": "In our tests on 61 crystals, our DFT code and VASP agreed within 0.05 eV on a centre and 1 point on a share nine times in ten, but another choice of orbitals often changes a share by 10 to 60% of itself, and typically moves a centre by 0.1 eV, or by 0.3 for an early metal's d and 0.7 for a metal's p."}, "notes": ["Our DFT code projects the states on free atoms' orbitals, made orthogonal by Löwdin's method, and our own script averages over energy, so counts and shares are approximate.", "A shell's centre is the mean energy of the middle 80% of its filled states, over all its element's atoms, and its marks are the means around their 10% and 90% points. Its count includes its share of the bonds, so a formally empty shell has one too.", "Energies are from the Fermi level, and states are counted down to −12 eV, or −17 for Ce 5d, Sn 5s, Sn 5p and Br 4p. A shell may have gaps between its marks, so its centre is a mean and needn't be a level. Weight in a distant band can pull a mark far out, and the centre too.", "Densities of states are of both spins, and are converged to about 5%, except beside narrow peaks and in dips. Those at the Fermi level are averaged over about 0.1 eV, so beside a steep edge they take in its tail.", "The rest of the states lies in shells that aren't named, such as most elements' outer s, or in no orbital, as between the atoms. Most metals' empty p shells aren't projected on, so their neighbours' counts and shares take in part of that weight.", "The d shell of Ce is wide enough to take in part of the neighbours' states, so its weight in the filled states and at the Fermi level can be too high.", "These states are calculated without spin–orbit coupling, which would split Br 4p, Ce 4f and Sn 5p.", "The remaining notes are on the crystal's structure and ground state.", "r²SCAN leaves the 4f electron of trivalent Ce at the Fermi level, which can make an insulator a metal. A partly filled 4f shell has several states in r²SCAN, and a calculation can end in one that is up to 0.1 eV per atom above the lowest.", "Without a U, r²SCAN+rVV10 can turn an insulating oxide or halide with moments into a metal.", "r²SCAN+rVV10 can give a metal moments that are too large, or that the real one lacks, and can choose the wrong order."], "caution": "The crystal's structure or ground state is in some doubt; see the notes after the results.", "structure": {"cell": {"a": 6.502, "b": 8.694, "c": 6.857, "beta": 92.78}, "sites": [["Na", "2i", 0, 0.2515, 0], ["Ce", "1g", 0.5, 0, 0.5], ["Sn", "1h", 0.5, 0.5, 0.5], ["Br", "2m", 0.245, 0, 0.1566], ["Br", "2n", 0.2386, 0.5, 0.1702], ["Br", "4o", 0.2635, 0.2516, 0.6537]], "relaxed_in": "r²SCAN+rVV10", "starting_structure": "a calculated one from the Alexandria database"}, "values": {"filled_shells": {"Ce 5d": {"electrons_per_atom": 1.7, "centre_eV": null, "lower_mark_eV": null, "upper_mark_eV": -1.9}, "Ce 4f": {"electrons_per_atom": 1.1, "centre_eV": -0.61, "lower_mark_eV": -2.4, "upper_mark_eV": 0.0}, "Sn 5s": {"electrons_per_atom": 1.7, "centre_eV": -5.65, "lower_mark_eV": -9.0, "upper_mark_eV": -0.1}, "Sn 5p": {"electrons_per_atom": 1.6, "centre_eV": null, "lower_mark_eV": null, "upper_mark_eV": -3.2}, "Br 4p": {"electrons_per_atom": 5.4, "centre_eV": -2.44, "lower_mark_eV": -3.8, "upper_mark_eV": -1.5}}, "states_at_the_fermi_level_per_eV_per_atom": 0.71, "mean_states_per_eV_per_atom_in_ranges_from_the_fermi_level": {"−1.5 to 0 eV": 0.27, "−0.3 to 0 eV": 0.5, "0 to 0.3 eV": 0.28, "0 to 1.5 eV": null}, "shares_at_the_fermi_level_percent": {"Ce 4f": 60, "Br 4p": 24, "Sn 5s": 13, "Ce 5d": 2, "the rest": 1}, "states_at_the_fermi_level_per_eV_per_atom_of_its_element": {"Ce 5d": 0.14, "Ce 4f": 5.07, "Sn 5s": 1.09, "Sn 5p": 0.013, "Br 4p": 0.26}}, "ground_state": {"method": "r²SCAN+rVV10", "program": "our DFT code", "energy_above_hull_meV_per_atom": 82, "magnetic_order": "ferromagnetic", "kind_of_order_is_decided_in_this_method": false}, "notes_on_the_results": {"notes": ["Part of Ce 5d lies far down, among the s bands, which pull its lower mark down to −14.4 eV, and can pull its centre too, which comes out at −4.19 eV, so neither is given as a value.", "Part of Sn 5p lies far down, among the s bands, which pull its lower mark down to −14.7 eV, and can pull its centre too, which comes out at −5.29 eV, so neither is given as a value.", "No mean is given from 0 to 1.5 eV, since so many states lie near the range's far end that the table's steps of 0.05 eV, with a slight error in the Fermi level, could change it by over a tenth.", "Within 1.5 eV of the Fermi level the density of states, per eV and atom and averaged over about 0.1 eV, is highest (1.87) at the upper end of that range. Unaveraged, it is under 0.002, as in a gap or a very light band, from about −1.31 to −0.46 eV.", "The remaining notes are on the crystal's structure and ground state.", "The magnetic order is undecided, since the lowest states are too close to rank with confidence.", "The ground state's Fermi level lies about 0.3 eV below a gap of about 0.6 eV, with 1 hole between them for every 12 atoms."]}, "run_times": {"this_property": ["Our DFT code, r²SCAN+rVV10 single point with density of states (12 atoms, 120 k-points, 800-point k-mesh for the density of states, spin-polarised): 2.6 min on 16 vCPUs (Intel Xeon)."]}}